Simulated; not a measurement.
{"property": "core-level binding energies and their shifts (XPS)", "surface": "amorphous SiO₂ with 4.1 OH per nm²", "species": "What this step leaves on the surface.", "step": "Later ligand exchange, on amorphous SiO₂ with 4.1 OH per nm²: first HfCp(NMe₂)₃ binds at O–H and loses NMe₂ as HNMe₂; then the grafted group loses NMe₂ as HNMe₂ to another O–H; and in this step the grafted group loses NMe₂ as HNMe₂ to another O–H", "equation": "O–H* + (O)₂Hf(C₅H₅)(NMe₂)* → (O)₃Hf(C₅H₅)* + HNMe₂", "notation": "A star marks what is bound to the surface. The atoms before a grafted atom count the surface's hydrogens that its ligands have taken, and it may be bonded to more. Cp is cyclopentadienyl and NMe₂ is dimethylamido.", "molecules": ["HfCp(NMe₂)₃, (cyclopentadienyl)tris(dimethylamido)hafnium", "HNMe₂, dimethylamine"], "series": ["Core levels after a step on several surfaces: first HfCp(NMe₂)₃ binds at X–H and loses NMe₂ as HNMe₂; then the grafted group loses NMe₂ as HNMe₂ to another X–H; and in this step the grafted group loses NMe₂ as HNMe₂ to another X–H, changing the surface", "Core levels after a step on amorphous SiO₂ with 4.1 OH per nm²: first M(C₅H₅)(NMe₂)₃ binds at O–H and loses NMe₂ as HNMe₂; then the grafted group loses NMe₂ as HNMe₂ to another O–H; and in this step the grafted group loses NMe₂ as HNMe₂ to another O–H, changing the central atom M", "Core levels after a step on amorphous SiO₂ with 4.1 OH per nm²: first a precursor of Hf binds at O–H and loses NMe₂ as HNMe₂; then the grafted group loses NMe₂ as HNMe₂ to another O–H; and in this step the grafted group loses NMe₂ as HNMe₂ to another O–H, changing the rest of the precursor", "Core levels after a step on amorphous SiO₂ with 4.1 OH per nm²: HfCp(NMe₂)₃ loses one NMe₂ after another, the first as it arrives from the gas, changing the number of ligands already lost"], "slab": "The slab was cut from a glass that the learned potential PET-MAD-S 1.6 quenched from the melt, and that r²SCAN+rVV10 relaxed to zero stress. Its lower part is held, and the cut bonds there are capped with H or OH. That potential chose which silanols to condense, and annealed the top, and r²SCAN+rVV10 then chose among several forms. Here its cell has 60 O, 29 Si, 14 H, Hf and 5 C in all, on 1.45 nm², which makes 0.69 of the added species per nm². This is one patch of 1.5 nm² of one glass, whose sites differ from each other and from other patches'. It has strained small rings, and hollows about 5 Å deep. The clean face is metastable, as a rearranged form of a slab of 101 atoms lies about 1.6 eV lower in r²SCAN+rVV10.", "definition": "A binding energy is the energy that takes one electron out of that atom's core shell, with the other electrons relaxed and the nuclei held, as in the main line of an X-ray photoelectron spectrum (XPS). It counts from the clean face's vacuum level, with the substrate's own lines held where they are on the clean face, as spectra are aligned in practice. A measured spectrum counts from the sample's Fermi level, and so lies several eV lower, so it's the distances between the lines here, the substrate's included, that compare with one. A shift is this line less the other, so that a positive one is a higher binding energy. Its initial-state part is the change in the depth of the shell's Kohn–Sham level without a hole, and its final-state part is the rest, which is negative where the hole is better screened. Satellites, multiplets and vibrations are left out.", "method": "Plane-wave PAW DFT in VASP 6.6.1, in r²SCAN, HSE06 and PBEsol, all on that one structure, with a cutoff of 450 eV, real-space projectors, Gaussian smearing of 0.05 eV, the Γ point, and the Coulomb kernel cut off across the vacuum. The PAW files are O, Si_GW, H, Hf_sv_GW and C. Each energy is the difference of two self-consistent total energies, with and without the hole (ΔSCF). The hole is spherical and has no spin, and the rest of the core is frozen. The runs have no spin. The electron leaves the slab. Our own classical correction turns the thin slab, with a hole in every cell, into a thick solid with one hole. It treats the hole as a charge in a layered dielectric (after Komsa and Pasquarello, Phys. Rev. Lett. 110, 095505, 2013), whose permittivity is the slab's own answer to a field in r²SCAN. With a hole the bands' fillings are held, with few or no empty bands, so VASP's warnings of too few bands and of their order are expected. The energy is minimised until a step gains under 3 meV, or for at most 16 steps (twice, if those still gain over 30), in PBEsol from the ground state's orbitals, and then in each other functional from the last one's. That aims at the state which grows out of the ground state, though where the hole pulls an empty level down, electrons can drift into it. Charges are Bader's, from critic2, and count the hole's own. They're only a rough guide to a shift, since a hole makes its atom's basin swell, and the border between two atoms of one element moves easily. So a species' gain of Bader electrons overstates what the hole draws from the slab, most of all where its atom is bonded to the surface. A bond here is a distance within about 0.4 Å of the sum of two covalent radii.", "scale": "The calculation gives only differences, so each functional is made to match one measured line of each element, which no shift depends on: Hf 4f7/2 at 14.2 eV from the Fermi level in hafnium (as given by the X-Ray Data Booklet), with HSE06 made to match r²SCAN on HfCl4 gas instead; C 1s at 290.84 eV in CH4 gas (as given by Wang and Chong, 2025); O 1s at 539.9 eV in H2O gas (as given by Ozaki et al., 2016); Si 2p3/2 at 107.1 eV in SiH4 gas (our estimate from the 107.3 eV that Ozaki et al., 2016 give for Si 2p, which we take for the doublet's centre). ", "known_errors": "Our lab check was on OH, water and small molecules on oxides, half of them on TiO₂. r²SCAN missed 14 measured shifts between two lines of one element in one sample by 0.30 eV on average, or 11% of their mean size (HSE06 by 0.31 eV and PBEsol by 0.29 eV), and by 1.1 at most, and had the right sign in 14 of the 14 of 0.2 eV or more. It missed 4 distances between lines of unlike elements by 0.34 eV on average, or 0.16% (HSE06 by 0.26 eV and PBEsol by 0.53 eV), and by 0.5 at most. That met our own marks. It had no case like this one, with such a species on this sort of substrate, so these values' errors may be larger. A transition metal's own line in a compound is less sure: r²SCAN missed 6 measured shifts of Ti, Cr, Fe and Co between gases by 0.45 eV on average, or 18% (HSE06 by 0.30 eV). The scale of Hf is set in a metallic crystal, and carries over to other materials less well. On such scales r²SCAN's binding energies of gases were off from measurements by -0.1 to +0.1 eV for Sn, -1.2 to -0.3 eV for Ti, -1.1 to -0.3 eV for Cr, +0.3 to +0.4 eV for Fe and +0.2 to +0.9 eV for Co (at most 0.3%), and no other element was tested. A distance between such a line and another element's has that error too, and shifts between like compounds should be surer. On the molecules by which we chose the PAW files, r²SCAN's shifts differed on average from those of all-electron PySCF, whose whole core relaxes, by 0.04 eV for Hf (2%; 3 molecules; 0.25 eV in the final-state part alone), 0.05 eV for C (1%; 10 molecules; 0.03 eV in the final-state part alone), 0.03 eV for O (2%; 8 molecules; 0.05 eV in the final-state part alone) and 0.18 eV for Si (7%; 6 molecules; 0.11 eV in the final-state part alone). In tests on a few insulators and semiconductors, a line moved by 0.03 eV on average and 0.16 at most with the holes twice as far apart, at the same coverage (21 holes, in PBEsol); by 0.03 eV on average and 0.10 at most with a thicker slab (9 holes, in PBEsol); by 0.01 eV on average and 0.08 at most with a finer k-mesh (15 holes, in PBEsol); by 0.03 eV on average and 0.13 at most with a cutoff of 600 eV and exact projectors (9 holes, in r²SCAN). Between our thin slabs of one compound, the distance of the substrate's own lines from each other varies by up to about 0.4 eV (0.7 in SrTiO₃). No shift of a surface species from a free molecule was checked against measurements, and such a one also has the error of the face's vacuum level. The lines are for this coverage, and include the field of the species in the other cells. In three PBEsol tests outside metals, a quarter of the coverage moved a line by 0.14 to 0.37 eV, or 14 to 27% of the species' change to the vacuum level. A line also depends on its structure: bonds 0.02 Å shorter moved one molecule's Hf 4f by 0.22 eV.", "substrate": {"about": "Its own lines are of a hole on one atom near the clean slab's middle, which is only 5 Å under its outermost atoms, moved by their initial-state shifts to the mean of that element's atoms there.", "binding_energy_eV": {"Si 2p3/2": {"r²SCAN": 108.86, "HSE06": 108.91, "PBEsol": 108.59}, "O 1s": {"r²SCAN": 538.2, "HSE06": 538.17, "PBEsol": 538.16}}, "standard_deviation_of_those_atoms'_levels_in_r²SCAN_eV": {"Si": 0.18, "O": 0.16}, "electronic_permittivity_in_the_slab's_middle_in_r²SCAN": 2.3, "change_of_the_vacuum_level_from_the_clean_face's_in_r²SCAN_eV": -0.42}, "lines": [{"line": "Hf 4f7/2", "atom": "Hf1", "which_is": "Hf in C5H5Hf, bonded to 5 C, and to 3 O of the surface", "atoms_like_it_with_itself": 1, "bond_lengths_ang": {"C": [2.48, 2.48, 2.5, 2.5, 2.51], "surface O": [1.98, 1.99, 2.01]}, "height_over_the_clean_face's_outermost_heavy_atom_ang": 0.1, "binding_energy_eV": {"r²SCAN": 22.74, "HSE06": 22.71, "PBEsol": 22.42}, "shifts": [{"from": "free HfCp(NMe2)3's Hf bonded to 3 N and 5 C", "eV": {"r²SCAN": 2.3, "HSE06": 2.32, "PBEsol": 2.25}, "initial-state_part_in_r²SCAN_eV": 2.47, "final-state_part_in_r²SCAN_eV": -0.17}], "in_r²SCAN": {"bader_charge_without_and_with_the_hole_e": [2.48, 2.53], "species'_gain_of_bader_electrons_with_the_hole": 0.51, "correction_for_the_hole's_images_already_included_eV": 2.42}}, {"line": "C 1s", "atom": "C2", "which_is": "C in C5H5Hf, bonded to H, 2 C and Hf", "atoms_like_it_with_itself": 5, "bond_lengths_ang": {"H": [1.08], "C": [1.41, 1.42], "Hf": [2.5]}, "height_over_the_clean_face's_outermost_heavy_atom_ang": 2.1, "binding_energy_eV": {"r²SCAN": 290.6, "HSE06": 290.72, "PBEsol": 290.63}, "shifts": [{"from": "free HfCp(NMe2)3's C bonded to H, 2 C and Hf", "eV": {"r²SCAN": 0.67, "HSE06": 0.69, "PBEsol": 0.64}, "initial-state_part_in_r²SCAN_eV": 1.07, "final-state_part_in_r²SCAN_eV": -0.4}], "in_r²SCAN": {"bader_charge_without_and_with_the_hole_e": [-0.24, -1.28], "species'_gain_of_bader_electrons_with_the_hole": 0.19, "range_of_the_like_atoms'_initial-state_shifts_from_this_one_eV": [-0.08, 0.02], "correction_for_the_hole's_images_already_included_eV": 2.54}}, {"line": "O 1s", "atom": "O3", "which_is": "surface O bonded to Si, and to Hf of the species", "atoms_like_it_with_itself": 3, "bond_lengths_ang": {"Si": [1.61], "species Hf": [1.98]}, "height_over_the_clean_face's_outermost_heavy_atom_ang": -0.5, "binding_energy_eV": {"r²SCAN": 537.08, "HSE06": 537.07, "PBEsol": 537.13}, "shifts": [{"from": "the substrate's own line", "eV": {"r²SCAN": -1.13, "HSE06": -1.1, "PBEsol": -1.03}, "initial-state_part_in_r²SCAN_eV": -0.57, "final-state_part_in_r²SCAN_eV": -0.56}], "in_r²SCAN": {"bader_charge_without_and_with_the_hole_e": [-1.45, -0.83], "range_of_the_like_atoms'_initial-state_shifts_from_this_one_eV": [-0.13, 0.15], "correction_for_the_hole's_images_already_included_eV": 2.34}}], "agreement_of_the_functionals": {"shifts_whose_sign_they_agree_on": 3, "shifts_whose_sign_they_disagree_on": 0, "their_mean_span": "0.07 eV, or 5% of the shifts' mean size"}, "clean_face's_top_atoms'_binding_energies_in_r²SCAN_eV": ["O bonded to H and Si, 0.0 Å deep: 537.80", "O bonded to H and Si, 0.4 Å deep: 538.92", "O bonded to 2 Si, 2.8 Å deep: 538.15"], "structure": {"about": "In Å, with z along the outward normal. The atoms with lines are numbered, and the rest of the species and the slab's nearest atoms follow.", "cell_ang": [[12.048, 0.0, 0.0], [-0.184, 12.041, 0.0], [0.0, 0.0, 23.0]], "atoms": ["Hf1 0.00 0.00 0.00", "C2 -0.26 1.42 2.04", "O3 1.22 1.44 -0.61", "C 0.15 -0.81 2.37", "C 0.75 0.48 2.34", "C -1.47 0.73 1.86", "C -1.22 -0.66 2.06", "H 0.66 -1.74 2.53", "H 1.80 0.69 2.50", "H -0.11 2.49 1.93", "H -2.42 1.17 1.61", "H -1.95 -1.45 1.96", "Si 0.83 2.79 -1.39", "O -1.36 0.61 -1.32", "O 0.45 -1.90 -0.45", "H -3.55 0.32 -0.28", "O -3.24 2.24 -0.67", "O 1.16 2.58 -3.00", "O -0.76 3.13 -1.30", "O 1.67 4.09 -0.83", "O -3.57 -0.64 -0.15", "Si -0.30 -2.58 -1.71", "Si -1.95 2.08 -1.66", "O 0.12 -1.60 -2.92", "O -1.89 -2.40 -1.42", "H -3.90 2.90 -0.87", "Si 2.68 2.57 -3.58"]}, "run_times": ["the ground state of a slab in VASP, in PBEsol and then r²SCAN and then HSE06, with its answer to a field (109 atoms): 1,091 s on 16 vCPUs (AMD EPYC).", "a core hole of a slab in VASP, in PBEsol and then r²SCAN and then HSE06, 3 runs (109 atoms): 1,102 to 2,085 s each on 16 vCPUs (AMD EPYC, Intel Xeon)."]}